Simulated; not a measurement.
{"formula": "MgZrV2O6", "space_group": "P1", "property": "spontaneous polarisation and its reversal", "method": {"name": "r²SCAN+U (U = 1 eV on V), with a search for a non-polar structure from which the Berry phase could be followed, at 0 K", "program": "The DFT code, with our own scripts for that search", "known_error": "The error of these figures isn't known, since our tests against measurement counted no such run."}, "notes": ["References were sought only in the cell of the crystal's magnetic order. An antipolar order that needs a larger cell wasn't tried, and could lie far lower, even below the crystal.", "The remaining notes are on the crystal's structure and ground state.", "In our tests on oxides, the gap in r²SCAN with a U missed measured ones by 0.5 eV on average, and was about as often too wide as too narrow.", "r²SCAN+U can choose the wrong magnetic order, or give one to a crystal that really has none.", "With a U, an order of the d orbitals can distort a crystal far more than it really does."], "caution": "Some of these results are doubtful; see the notes after them.", "values": {"spontaneous_polarisation_μC_per_cm2": null, "switching_barrier_upper_bound_meV_per_atom": null, "polar_well_depth_upper_bound_meV_per_atom": null, "ideal_switching_field_upper_bound_MV_per_cm": null}, "structure": {"cell": {"a": 5.148, "b": 5.184, "c": 5.496, "alpha": 91.14, "beta": 117.32, "gamma": 119.16}, "sites": [["Mg", "1a", 0, 0, 0], ["Zr", "1a", 0.0073, 0.5021, 0.508], ["V", "1a", 0.5829, 0.7987, 0.3733], ["V", "1a", 0.589, 0.2978, 0.8845], ["O", "1a", 0.0791, 0.4084, 0.167], ["O", "1a", 0.1013, 0.1907, 0.6771], ["O", "1a", 0.489, 0.9142, 0.6733], ["O", "1a", 0.4897, 0.0819, 0.1821], ["O", "1a", 0.7597, 0.5901, 0.6656], ["O", "1a", 0.7609, 0.6828, 0.1729]], "relaxed_in": "r²SCAN+U (U = 1 eV on V)", "starting_structure": "a calculated one from the Alexandria database"}, "ground_state": {"method": "r²SCAN+U", "program": "dft", "energy_above_hull_meV_per_atom": 75, "magnetic_order": "antiferromagnetic"}, "notes_on_the_results": {"notes": ["Those differ slightly, which adds to the error of any difference between the runs, and can by itself fail a check.", "No polarisation or barrier is given. The reference is a non-polar structure halfway to the reversed crystal, but a point on the way to it couldn't be calculated. Each atom is taken straight to a nearby place of its kind in the reversed copy, so routes on which a group turns far, and most on which layers slide, aren't tried.", "Relaxed with its symmetry held, the reference has space group P-1, and came out 57.4 meV per atom above the crystal.", "With its own axes and origin, it has a = 5.159 Å, b = 5.16 Å, c = 5.823 Å, alpha = 63.89°, beta = 89.88° and gamma = 60.15°, with Mg at 1a (0, 0, 0), Zr at 1f (0.5, 0, 0.5), V at 2i (0.3098, 0.3798, 0.9298), O at 2i (0.1074, 0.1828, 0.2174), O at 2i (0.2874, 0.112, 0.7839) and O at 2i (0.3996, 0.4939, 0.2149).", "This reference did relax, but we give no depth for the polar well where a calculation on its route failed or is in doubt.", "With a U this crystal's electrons have several states, which weren't searched again in the reference. That could therefore lie lower, so its energy, the well's depth and the field aren't given as values. Where a reference slides back into the crystal, it is relaxed again from a symmetric filling of the orbitals, which can leave it tens of meV per atom too high.", "The remaining notes are on the crystal's structure and ground state.", "The crystal's relaxation began in space group R3 with 10 atoms in the primitive cell, and didn't keep that symmetry.", "Against the structure on which the magnetic orders were first compared, the lowest one's relaxation strains the crystal by up to 1.4% and shifts atoms by up to 0.05 Å."]}, "run_times": {"this_property": ["r²SCAN+U relaxation, 2 runs (20 atoms, 48 k-points, spin-polarised): 23 s (2 steps) and 95 s (13 steps) on 16 vCPUs (AMD EPYC).", "r²SCAN+U single point (20 atoms, 196 k-points, spin-polarised): 86 s on 16 vCPUs (AMD EPYC).", "r²SCAN+U single point with band energies, 3 runs (20 atoms, 196 k-points, spin-polarised): from 75 s (bands at 30 k-points) to 1.9 min (bands at 84 k-points) on 16 vCPUs (AMD EPYC), summing to 4.8 min.", "r²SCAN+U single point with Berry-phase polarisation, 8 runs (20 atoms, 120 k-points, spin-polarised): 1.8 to 4.9 min each on 16 vCPUs (AMD EPYC), summing to 25 min.", "r²SCAN+U single point with Berry-phase polarisation (20 atoms, 120 k-points, spin-polarised): 31 s on 16 vCPUs (AMD EPYC).", "r²SCAN+U single point with Berry-phase polarisation, with its SCF unconverged, 2 runs (20 atoms, 120 k-points, spin-polarised): 4.1 to 8.8 min each on 16 vCPUs (AMD EPYC).", "Together these used 12 vCPU-hours."]}}